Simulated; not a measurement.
{"formula": "Cu4SnP10", "space_group": "R3m", "property": "surface energy and band edges", "of": {"face": "(0 2 -2 1)", "terminations": ["half a plane of P, with Cu3P at 1.14 Å beneath it as cut", "half a plane of P, with Sn at 0.20 Å, 3 P at 0.36 Å and CuP3 at 1.53 Å beneath it as cut"]}, "method": {"name": "r²SCAN on a slab", "program": "dft", "known_error": "In our r²SCAN tests on ten faces, ionisation energies were 0.8 eV too low on average and up to 1.7 (MgO and ZnO), and seven faces' affinities 0.4 eV off on average and up to 1.2; the surface energy is untested."}, "notes": ["The band edges given are the crystal's own.", "Broken P–P bonds may be left dangling, and a face that rebonds can have a far lower energy and other band edges.", "The surface stress is rough: in our test on one face of a metal, it went from 0.8 to 1.9 N/m with the mesh and the thickness.", "The cut leaves half of one plane on each side, and a face that ends in a whole plane can have very different values.", "The cut breaks 5.7 Cu–P (2.23 to 2.26 Å), 4.6 P–P (2.18 to 2.20 Å), 2.3 Cu–Sn (2.93 Å) and 1.1 Sn–P (2.74 Å) bonds per nm², for the two new faces together.", "The slab's two sides differ, so its energy and stress are their means, and any pair of numbers is in the order of the terminations.", "The slab is bare and stoichiometric. A learned potential (PET-OMat) chose its cut and starting positions, from which r²SCAN relaxed it, with its middle held. A reconstruction may have been missed.", "The values leave out spin–orbit coupling."], "caution": "Some of these results are doubtful; see the notes after them.", "values": {"mean_surface_energy_J_per_m2": 0.93, "ionisation_energy_eV": [5.18, 5.16], "electron_affinity_eV": [4.59, 4.56], "work_function_eV": [5.1, 5.08], "mean_tensile_surface_stress_averaged_over_directions_N_per_m": 1.2, "outer_atoms_move_out_from_slab_middle_A": [{"P": {"least": -0.31, "greatest": -0.15}}, {"P": {"least": -0.39, "greatest": 0.13}}]}, "structure": {"cell": {"a": 7.276, "c": 17.762}, "sites": [["Cu", "3a", 0, 0, 0], ["Cu", "9b", 0.1632, 0.8368, 0.2067], ["Sn", "3a", 0, 0, 0.4279], ["P", "3a", 0, 0, 0.873], ["P", "9b", 0.1631, 0.8369, 0.832], ["P", "9b", 0.1647, 0.8353, 0.7092], ["P", "9b", 0.1713, 0.8287, 0.3326]], "relaxed_in": "r²SCAN", "starting_structure": "a calculated one from the Materials Project", "slab": {"atoms": 180, "thickness_A": 18.6, "surface_cell": {"a": 12.56, "b": 14.55, "gamma": 73.2}}}, "ground_state": {"method": "r²SCAN", "program": "dft", "energy_above_hull_meV_per_atom": 0, "magnetic_order": "none"}, "notes_on_the_results": {"notes": ["Relaxing forms new P–P bonds of 2.25 Å in place of severed ones.", "It moves P atoms by up to 1.2 Å, so the values are of a face that has rearranged, and may no longer end as it was cut.", "The slab has next to no gap, because its faces have states of their own or charge passes between them. Moments or a larger reconstruction could open a gap and lower the energy.", "A calculation of the band edges in HSE06 failed.", "Another cut of this face gives 0.88 J/m², as the mean of its two sides.", "The remaining notes are on the crystal's structure and ground state.", "At its size, the gap in r²SCAN is typically 20 to 40% too narrow, by our tests, and can be under half the real one."]}, "run_times": {"this_property": ["The learned potential PET-OMat, first guess at the structure, which DFT may not use (15 atoms): 8 s on 4 vCPUs (AMD EPYC).", "The learned potential PET-OMat, screening and relaxations of candidate slabs, 5 runs (at most 128 atoms): from 46 s (1 face) to 7.6 min (12 faces) on 16 vCPUs, summing to 14 min.", "r²SCAN single point, 35 runs: from 16 s (45 atoms, 16 k-points, cell with vacuum) to 24 min (180 atoms, 20 k-points, cell with vacuum) on 16 vCPUs, summing to 1.8 h.", "r²SCAN single point, 7 runs: from 16 s (15 atoms, 96 k-points) to 3.2 min (15 atoms, 864 k-points) on 4 vCPUs, summing to 6.8 min.", "r²SCAN relaxation in a fixed cell, 15 runs (cell with vacuum): from 45 s (30 atoms, 25 k-points, 5 steps) to 16 min (180 atoms, 9 k-points, 10 steps) on 16 vCPUs (AMD EPYC), summing to 53 min.", "HSE06 single point with band energies (15 atoms, 4×4×4 k-mesh, bands at 2 k-points): 54 s on 16 vCPUs (AMD EPYC).", "r²SCAN single point with band energies (15 atoms, 4×4×4 k-mesh, bands at 1 k-point): 14 s on 4 vCPUs (AMD EPYC).", "r²SCAN single point with band energies, 3 runs (cell with vacuum): from 4.5 min (75 atoms, 48 k-points, bands at 17 k-points) to 23 min (180 atoms, 20 k-points, bands at 14 k-points) on 16 vCPUs (AMD EPYC), summing to 33 min.", "HSE06 single point, 4 runs (cell with vacuum): from 12 min (30 atoms, 9 k-points) to 1.8 h (60 atoms, 6 k-points) on 16 vCPUs (AMD EPYC), summing to 3.7 h.", "HSE06 single point, out of memory (120 atoms, 4 k-points, cell with vacuum): 21 s on 16 vCPUs (AMD EPYC).", "Together these used 115 vCPU-hours.", "These runs were for 7 cuts of its faces together."]}}